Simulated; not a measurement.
{"series": "Monolayers with W on the site of a cation beside H as an adatom", "what_changes": "the host", "about": "These values are gathered from the members' own records, and the series may have further members that aren't given here. A pair of members is compared in the methods that have both. The methods disagree on it if two put it in opposite orders, each by more than any stated margin, and it's otherwise too close to tell if one is within that margin. Signs are counted likewise. A percentage is null where the mean size is within the margin. Agreement between methods doesn't show that they're right.", "quantities": [{"quantity": "the neutral defect's formation energy, with every element from its own phase, in eV", "methods_and_checks": ["Plane-wave DFT, of single defects or pairs in free-standing monolayers, in cells of 72 to 252 sites at Γ, with no spin–orbit coupling. Each charge's lowest shape and spin was searched for, and charged cells are corrected to a lone defect. HSE06, r²SCAN+rVV10 and rev-vdW-DF2 are relaxed on their own lattices. The screened hybrid, whose exact exchange follows the sheet's screening, is a single point on HSE06's structure. X_Y is X on a site of Y, v a vacancy, ad an adatom and i an interstitial. The levels missed their lab check, by about 15% of the gap against 12 that were measured on substrates, and ordered those no better than chance. HSE06's type of doping was right in 24 of 26 cases. No formation energy was checked against a measurement."], "members": [{"member": "W_Mo–H_ad in MoS₂", "HSE06": 1.76, "r²SCAN+rVV10": 1.79, "rev-vdW-DF2": 1.8}, {"member": "W_Mo–H_ad in MoSe₂", "note": "At the charge 0 the same atoms were 0.5 eV lower as another defect, in HSE06, which isn't counted.", "HSE06": 2.1, "r²SCAN+rVV10": 2.14, "rev-vdW-DF2": 2.12}, {"member": "W_Mo–H_ad in MoTe₂", "note": "At the charge 0 the same atoms were 1.0 eV lower as another defect, in HSE06, which isn't counted.", "HSE06": 2.21, "r²SCAN+rVV10": 2.25, "rev-vdW-DF2": 2.17}, {"member": "W_Pt–H_ad in PtSe₂", "note": "Its reservoir is a metal that HSE06 suits poorly.", "HSE06": 1.77, "r²SCAN+rVV10": 1.56, "rev-vdW-DF2": 1.56}, {"member": "W_Pd–H_ad in PdSe₂", "note": "Its reservoir is a metal that HSE06 suits poorly. At the charge 0, r²SCAN+rVV10 has another shape or spin than HSE06, and rev-vdW-DF2 starts from that.", "HSE06": 2.94, "r²SCAN+rVV10": 2.34, "rev-vdW-DF2": 2.32}], "agreement": {"margin": 0.1, "all methods": {"on_each_member's_sign": {"agree": 5, "disagree": 0}, "on_each_pair's_order": {"agree": 7, "disagree": 0, "too_close_to_tell": 3}}, "r²SCAN+rVV10 against HSE06": {"on_each_member's_sign": {"agree": 5, "disagree": 0}, "on_each_pair's_order": {"agree": 8, "disagree": 0, "too_close_to_tell": 2}, "mean_difference": -0.14, "mean_absolute_difference_as_percent_of_the_mean_size": 8.5, "mean_absolute_difference_in_changes_between_members_as_percent_of_their_mean_size": 54.6}, "rev-vdW-DF2 against HSE06": {"on_each_member's_sign": {"agree": 5, "disagree": 0}, "on_each_pair's_order": {"agree": 8, "disagree": 0, "too_close_to_tell": 2}, "mean_difference": -0.162, "mean_absolute_difference_as_percent_of_the_mean_size": 8.6, "mean_absolute_difference_in_changes_between_members_as_percent_of_their_mean_size": 55.4}}}, {"quantity": "the (+1/0) level, in eV above the middle of each method's own gap", "methods_and_checks": ["Plane-wave DFT, of single defects or pairs in free-standing monolayers, in cells of 72 to 252 sites at Γ, with no spin–orbit coupling. Each charge's lowest shape and spin was searched for, and charged cells are corrected to a lone defect. HSE06, r²SCAN+rVV10 and rev-vdW-DF2 are relaxed on their own lattices. The screened hybrid, whose exact exchange follows the sheet's screening, is a single point on HSE06's structure. X_Y is X on a site of Y, v a vacancy, ad an adatom and i an interstitial. The levels missed their lab check, by about 15% of the gap against 12 that were measured on substrates, and ordered those no better than chance. HSE06's type of doping was right in 24 of 26 cases. No formation energy was checked against a measurement."], "members": [{"member": "W_Mo–H_ad in MoS₂", "note": "HSE06's gap is 2.22 eV.", "HSE06": 0.14, "screened hybrid": 0.11, "r²SCAN+rVV10": 0.1, "rev-vdW-DF2": 0.09}, {"member": "W_Mo–H_ad in MoSe₂", "note": "HSE06's gap is 1.98 eV. At the charge +1 the same atoms were 0.8 eV lower as another defect, in r²SCAN+rVV10's rough search, which isn't counted. At the charge 0 the same atoms were 0.5 eV lower as another defect, in HSE06, which isn't counted.", "HSE06": -0.1, "screened hybrid": -0.11, "r²SCAN+rVV10": -0.08, "rev-vdW-DF2": -0.06}, {"member": "W_Mo–H_ad in MoTe₂", "note": "HSE06's gap is 1.57 eV. At the charge +1 the same atoms were 0.9 eV lower as another defect, in r²SCAN+rVV10's rough search, which isn't counted. At the charge 0 the same atoms were 1.0 eV lower as another defect, in HSE06, which isn't counted.", "HSE06": 0.11, "screened hybrid": 0.18, "r²SCAN+rVV10": 0.15, "rev-vdW-DF2": 0.14}, {"member": "W_Pt–H_ad in PtSe₂", "note": "HSE06's gap is 1.98 eV.", "HSE06": -0.32, "screened hybrid": -0.25, "r²SCAN+rVV10": -0.22, "rev-vdW-DF2": -0.06}, {"member": "W_Pd–H_ad in PdSe₂", "note": "HSE06's gap is 2.21 eV. At the charge 0, r²SCAN+rVV10 has another shape or spin than HSE06, and rev-vdW-DF2 starts from that. At the charge +1 the same atoms were 0.2 eV lower as another defect, in r²SCAN+rVV10's rough search, which isn't counted.", "HSE06": -0.55, "screened hybrid": -0.5, "r²SCAN+rVV10": -0.72, "rev-vdW-DF2": -0.61}], "agreement": {"margin": 0.1, "all methods": {"on_each_member's_sign": {"agree": 2, "disagree": 0, "too_close_to_tell": 3}, "on_each_pair's_order": {"agree": 8, "disagree": 0, "too_close_to_tell": 2}}, "screened hybrid against HSE06": {"on_each_member's_sign": {"agree": 4, "disagree": 0, "too_close_to_tell": 1}, "on_each_pair's_order": {"agree": 9, "disagree": 0, "too_close_to_tell": 1}, "mean_difference": 0.03, "mean_absolute_difference_as_percent_of_the_mean_size": 18.9, "mean_absolute_difference_in_changes_between_members_as_percent_of_their_mean_size": 15.5}, "r²SCAN+rVV10 against HSE06": {"on_each_member's_sign": {"agree": 3, "disagree": 0, "too_close_to_tell": 2}, "on_each_pair's_order": {"agree": 9, "disagree": 0, "too_close_to_tell": 1}, "mean_difference": -0.01, "mean_absolute_difference_as_percent_of_the_mean_size": 30.3, "mean_absolute_difference_in_changes_between_members_as_percent_of_their_mean_size": 34.3}, "rev-vdW-DF2 against HSE06": {"on_each_member's_sign": {"agree": 2, "disagree": 0, "too_close_to_tell": 3}, "on_each_pair's_order": {"agree": 8, "disagree": 0, "too_close_to_tell": 2}, "mean_difference": 0.044, "mean_absolute_difference_as_percent_of_the_mean_size": 36.1, "mean_absolute_difference_in_changes_between_members_as_percent_of_their_mean_size": 40.3}}}, {"quantity": "the (0/-1) level, in eV above the middle of each method's own gap", "methods_and_checks": ["Plane-wave DFT, of single defects or pairs in free-standing monolayers, in cells of 72 to 252 sites at Γ, with no spin–orbit coupling. Each charge's lowest shape and spin was searched for, and charged cells are corrected to a lone defect. HSE06, r²SCAN+rVV10 and rev-vdW-DF2 are relaxed on their own lattices. The screened hybrid, whose exact exchange follows the sheet's screening, is a single point on HSE06's structure. X_Y is X on a site of Y, v a vacancy, ad an adatom and i an interstitial. The levels missed their lab check, by about 15% of the gap against 12 that were measured on substrates, and ordered those no better than chance. HSE06's type of doping was right in 24 of 26 cases. No formation energy was checked against a measurement."], "members": [{"member": "W_Mo–H_ad in MoS₂", "note": "HSE06's gap is 2.22 eV.", "HSE06": 1.02, "screened hybrid": 1.01, "r²SCAN+rVV10": 0.95, "rev-vdW-DF2": 0.78}, {"member": "W_Mo–H_ad in MoSe₂", "note": "HSE06's gap is 1.98 eV. At the charge 0 the same atoms were 0.5 eV lower as another defect, in HSE06, which isn't counted.", "HSE06": 0.78, "screened hybrid": 0.78, "r²SCAN+rVV10": 0.74, "rev-vdW-DF2": 0.55}, {"member": "W_Mo–H_ad in MoTe₂", "note": "HSE06's gap is 1.57 eV. At the charge 0 the same atoms were 1.0 eV lower as another defect, in HSE06, which isn't counted.", "HSE06": 0.62, "screened hybrid": 0.54, "r²SCAN+rVV10": 0.58, "rev-vdW-DF2": 0.46}, {"member": "W_Pt–H_ad in PtSe₂", "note": "HSE06's gap is 1.98 eV.", "HSE06": 0.43, "screened hybrid": 0.48, "r²SCAN+rVV10": 0.49, "rev-vdW-DF2": 0.57}, {"member": "W_Pd–H_ad in PdSe₂", "note": "HSE06's gap is 2.21 eV. At the charge 0, r²SCAN+rVV10 has another shape or spin than HSE06, and rev-vdW-DF2 starts from that. At the charge -1, r²SCAN+rVV10 has another shape or spin than HSE06, and rev-vdW-DF2 starts from that.", "HSE06": 0.84, "screened hybrid": 0.73, "r²SCAN+rVV10": 0.75, "rev-vdW-DF2": 0.63}], "agreement": {"margin": 0.1, "all methods": {"on_each_member's_sign": {"agree": 5, "disagree": 0}, "on_each_pair's_order": {"agree": 5, "disagree": 1, "too_close_to_tell": 4}}, "screened hybrid against HSE06": {"on_each_member's_sign": {"agree": 5, "disagree": 0}, "on_each_pair's_order": {"agree": 8, "disagree": 0, "too_close_to_tell": 2}, "mean_difference": -0.03, "mean_absolute_difference_as_percent_of_the_mean_size": 6.8, "mean_absolute_difference_in_changes_between_members_as_percent_of_their_mean_size": 28.6}, "r²SCAN+rVV10 against HSE06": {"on_each_member's_sign": {"agree": 5, "disagree": 0}, "on_each_pair's_order": {"agree": 8, "disagree": 0, "too_close_to_tell": 2}, "mean_difference": -0.036, "mean_absolute_difference_as_percent_of_the_mean_size": 8.1, "mean_absolute_difference_in_changes_between_members_as_percent_of_their_mean_size": 23.6}, "rev-vdW-DF2 against HSE06": {"on_each_member's_sign": {"agree": 5, "disagree": 0}, "on_each_pair's_order": {"agree": 5, "disagree": 1, "too_close_to_tell": 4}, "mean_difference": -0.14, "mean_absolute_difference_as_percent_of_the_mean_size": 26.6, "mean_absolute_difference_in_changes_between_members_as_percent_of_their_mean_size": 59.3}}}]}